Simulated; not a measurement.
{"formula": "SnCO3", "space_group": "Pnma", "property": "Bader charges", "method": {"name": "r²SCAN, with Bader's analysis of the density", "program": "our DFT code", "known_error": "In our tests on over 100 crystals, our DFT code's and VASP's mean charges of an element differed by 0.01 e in the median, and by about 0.3 e at most, in perchlorates, where our DFT code's match a calculation with all the electrons."}, "notes": ["A Bader charge is not an oxidation state: in a salt it's usually smaller, and in an alloy it also counts how the atoms share the space.", "Our own script averages the atoms' charges, and gives any maximum of the density on a bond between two like atoms of a non-metal or metalloid to those atoms.", "The values leave out spin–orbit coupling.", "The remaining notes are on the crystal's structure and ground state.", "The gap in r²SCAN is typically 20 to 30% too narrow, by our tests."], "caution": "The crystal's structure or ground state is in some doubt; see the notes after the results.", "values": {"mean_charges_e": {"Sn": 1.51, "C": 2.34, "O": -1.28}, "mean_basin_volumes_Å3": {"Sn": 22.7, "C": 2.9, "O": 14.9}}, "structure": {"cell": {"a": 5.628, "b": 5.173, "c": 9.712}, "sites": [["Sn", "4c", 0.1442, 0.25, 0.1176], ["C", "4c", 0.1858, 0.25, 0.8316], ["O", "4c", 0.2079, 0.25, 0.7049], ["O", "8d", 0.174, 0.0381, 0.9068]], "relaxed_in": "r²SCAN", "starting_structure": "a calculated one from the Alexandria database"}, "ground_state": {"method": "r²SCAN", "program": "our DFT code", "energy_above_hull_meV_per_atom": 194, "magnetic_order": "none"}, "notes_on_the_results": {"notes": ["The remaining notes are on the crystal's structure and ground state.", "The crystal's relaxation moved far from the starting structure.", "Another structure of this formula, one built by analogy with a form of PbCO₃, in space group Pnma too but with its atoms arranged differently, lies 37 meV per atom below the crystal."]}, "run_times": {"this_property": ["Our DFT code, r²SCAN single point with Bader charges (20 atoms, 144 k-points): 40 s on 4 vCPUs (Intel Xeon)."]}}